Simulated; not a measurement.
{"formula": "Cs2SeBr4", "space_group": "I4/mmm", "property": "lattice thermal conductivity", "of": {"temperature_K": 300}, "method": {"name": "the phonons' Boltzmann equation with three-phonon, four-phonon and isotope scattering, and wave-like tunnelling between branches, on forces from r²SCAN+rVV10", "program": "The DFT code, phono3py 4.13 and FourPhonon 1.3, with our own scripts for the force constants", "known_error": "In our tests near 300 K, some in PBEsol, crystals that were too anharmonic for this method or had imaginary modes came out at 0.3 to 4 times the measured value."}, "notes": ["The crystal is taken as perfectly ordered, and any mixing of its elements on one kind of site, as in a solid solution, would usually lower the conductivity, and greatly if their masses differ widely.", "Wavevectors q are in the reciprocal axes of the conventional cell.", "The remaining notes are on the crystal's structure and ground state.", "The gap of a halide in r²SCAN+rVV10 is typically 25 to 35% too narrow, by our tests."], "caution": "Some of these results are doubtful; see the notes after them.", "structure": {"cell": {"a": 7.716, "c": 9.686}, "sites": [["Cs", "4d", 0, 0.5, 0.25], ["Se", "2a", 0, 0, 0], ["Br", "8h", 0.2402, 0.2402, 0]], "relaxed_in": "r²SCAN+rVV10", "starting_structure": "a calculated one from the Alexandria database"}, "values": {"conductivity_W_per_m_K": null}, "ground_state": {"method": "r²SCAN+rVV10", "program": "dft", "energy_above_hull_meV_per_atom": 59, "magnetic_order": "none"}, "notes_on_the_results": {"notes": ["The conductivity isn't settled, since at 300 K the calculated widths of its phonons are on average 8.5% of their frequencies, and we trust this perturbation theory only up to 8%. The fitted force constants give no imaginary phonon.", "The solution itself came to 0.49 W/(m K), as a mean over directions. That and the figures below may be far off, and count as no values. In our tests, crystals that were too anharmonic mostly came out at 0.4 to 0.9 times their measured conductivities, but CuI at 4 times. The force constants were fitted to the forces in 98 randomly displaced supercells, with Born charges found by perturbation theory with r²SCAN.", "By direction, the solution came to 0.50 W/(m K) in the plane of a and b, and 0.47 along c.", "The heat capacity is 0.99 MJ/(m³ K). In displacements as large as classical thermal motion's, the cubic forces are 29% of the harmonic ones. The strongest bonds set that figure, which says little of a loosely held atom. Over all the modes, most of which carry little heat, the phonons' widths are on average 8.5% of their frequencies. Four-phonon collisions make 19% of the scattering of those that carry the heat.", "Half of the heat is carried by phonons below 26 cm⁻¹, and nine tenths below 163, in a spectrum that reaches 205 and whose widest gap runs from 126 to 137. Half is carried by free paths of over 4.0 nm, in modes that hold 4.7% of the heat capacity. Half is carried by phonons that are faster than 1.2 km/s, and half by those that live longer than 3.3 ps. These medians follow whichever modes still carry the heat, so more scattering can raise them.", "By frequency, in steps of 20 cm⁻¹ from zero, the shares of the heat are 34, 40, 7, 3, 1, 0, 0, 3 and 8%, with 5% above 180. By branch, counted from the lowest at each wavevector, the first 6 carry 25, 16, 15, 10, 12 and 2%, and the other 15 together 21%.", "These are the 8 modes with the largest shares of the heat on this mesh of 2,178 wavevectors, each with its number of equivalent wavevectors, its frequency, speed and lifetime, and their joint share: branch 3 at q = (1/11, 0, 0), ×4, 8 cm⁻¹, 2.1 km/s, 47 ps, 2.5%; branch 1 at q = (1/11, 0, 1/9), ×8, 6 cm⁻¹, 1.1 km/s, 89 ps, 2.2%; branch 3 at q = (0, 0, 1/9), ×2, 9 cm⁻¹, 2.2 km/s, 52 ps, 1.6%; branch 1 at q = (1/11, 1/11, 1/9), ×8, 8 cm⁻¹, 1.2 km/s, 37 ps, 1.0%; branch 1 at q = (1/11, 0, 0), ×4, 5 cm⁻¹, 1.3 km/s, 48 ps, 1.0%; branch 3 at q = (1/11, 0, 1/9), ×8, 13 cm⁻¹, 2.2 km/s, 10 ps, 1.0%; branch 2 at q = (1/11, 0, 1/9), ×8, 8 cm⁻¹, 1.3 km/s, 24 ps, 0.9%; branch 2 at q = (1/11, 0, 0), ×4, 6 cm⁻¹, 1.5 km/s, 32 ps, 0.9%. The modes nearest Γ also stand for the longer waves that the mesh misses, so their shares, and those of the lowest frequencies, depend on the mesh. The four-phonon rates are sampled at random, so the lifetime and share of a mode that is scattered mostly that way can be far off.", "It would be 23% higher without four-phonon scattering, 1% higher with one isotope of each element, and the same by relaxation times, which treat every collision as resisting the flow. Tunnelling between modes gives 18% of it, or 0.09 W/(m K), which is left out of the shares of the heat above. Our own correction for the longest sound waves, which phono3py's mesh samples poorly, gives 5% of the conductivity. In grains of 100 nm, whose walls scatter every phonon, it is 0.44 W/(m K), or 90% as much. That includes 0.09 W/(m K) of tunnelling, which was calculated again with the walls' scattering added to the modes' widths. Of the heat in those grains, tunnelling aside, half is carried below 28 cm⁻¹ and nine tenths below 165, and the lowest three branches carry 52%. With tunnelling, the conductivity within such a grain is 0.46 W/(m K) along a, 0.46 along b and 0.42 along c. Tunnelling isn't calculated again for the mean values without four-phonon scattering and with one isotope of each element, but is held at 0.09 W/(m K).", "By the fitted force constants, the lowest optical mode at Γ is 10 cm⁻¹, with 56% of its kinetic energy on Cs and 44% on Br; and the lowest mode of the waves that double the cell, at q = (1/2, 0, 1/2), is 20 cm⁻¹, with 45% of its kinetic energy on Cs, 44% on Br and 10% on Se. Under 40 cm⁻¹ the fit can be off by tens of cm⁻¹, and can hide a weak instability. A mode can be low because its atoms are heavy, so these shares needn't show which atom is held most loosely.", "At 300 K its phonons are strongly damped. Heat then also shifts their frequencies, which is left out, and can change the value by a third or more.", "A separate calculation of its harmonic spectrum, by frozen waves, found no imaginary mode at its own wavevectors."]}, "run_times": {"this_property": ["Drawing of randomly displaced supercells: 1 s on 4 vCPUs (AMD EPYC).", "r²SCAN+rVV10 single point, 18 runs: from 5 s (35 atoms, 9 k-points) to 16 s (28 atoms, 2×2×2 k-mesh) on 16 vCPUs, summing to 2.8 min.", "r²SCAN+rVV10 single point, 84 runs: from 12 s (21 atoms, 4 k-points) to 26 s (28 atoms, 4 k-points) on 4 vCPUs (Intel Xeon), summing to 29 min.", "r²SCAN DFPT permittivity and Born charges with their ground state (7 atoms, 75 k-points, further k-points of its own for the field's response): 16 s on 16 vCPUs (Intel Xeon).", "phono3py and FourPhonon, phonon Boltzmann transport with three-phonon scattering and randomly sampled four-phonon processes, after a fit of force constants to given forces (7 atoms, 2,178 three-phonon q-points): 4.2 min on 16 vCPUs (Intel Xeon).", "Together these used 3.8 vCPU-hours."]}}